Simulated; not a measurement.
{"formula": "Zr3Si", "space_group": "P4_2/n", "property": "lattice thermal conductivity", "of": {"temperature_K": 600}, "method": {"name": "the phonons' Boltzmann equation with three-phonon, four-phonon and isotope scattering but none by electrons, and wave-like tunnelling between branches, on forces from r²SCAN", "program": "The DFT code, phono3py 4.13 and FourPhonon 1.3, with our own scripts for the force constants", "known_error": "In our test on six metals, against the lattice's part in published calculations that have the electrons' scattering, three came within 15% and three were about 2 to 4 times too high, and four carbides and nitrides that we checked for their high values were 4 to 9 times too high."}, "notes": ["The conductivity is a mean over directions, for the perfect lattice as it is at 0 K, whether or not that survives to this temperature.", "The force constants were fitted to the forces in 46 randomly displaced supercells, without the long-range forces of Born charges, which need a gap.", "In r²SCAN the crystal has no gap, or one of under 0.1 eV. Heat that electrons carry, which is most of a good metal's, is left out, and so is their scattering of phonons. In our test, InAs, InSb and black phosphorus, whose calculated gaps are under 0.1 eV, came within 13% of their measured conductivities. Cu, TiC and θ-TaN came within 15% of the lattice's part in published calculations that have that scattering, but W was 4 times as high. Al was about 2 to 3.5 times as high as published even without it. TiN, HfN, TaC and NbC, which were checked for their high values, were 4 to 9 times as high as published lattice parts.", "The strongest bonds set the cubic forces' share, which says little of a loosely held atom.", "The carriers' medians are weighted by the heat that each mode carries, and that of the free path needn't be the product of the other two. These medians follow whichever modes still carry the heat, so more scattering can raise them.", "Branches are counted from the lowest at each wavevector.", "The phonons' mesh has 225 wavevectors, and a listed mode's share of the heat is that of all its equivalent wavevectors together. The modes nearest Γ also stand for the longer waves that the mesh misses, so their shares, and those of the lowest frequencies, depend on the mesh.", "Tunnelling between branches is in the conductivity, and is left out of the shares of the heat and of the medians.", "The grains' walls are taken to scatter every phonon. The values by axis within one grain have the bulk crystal's tunnelling.", "An element's sites are numbered in the order in which the structure lists them.", "The heat capacity and the diffusivity too are the vibrations' alone.", "The supercells' electrons are smeared by 0.2 eV, which weakens any anomaly that comes from the Fermi surface.", "Wavevectors q are in the reciprocal axes of the conventional cell."], "caution": "Some of these results are doubtful; see the notes after them.", "values": {"conductivity_W_per_m_K": 2.8, "conductivity_by_axis_W_per_m_K": {"a": 2.6, "b": 2.6, "c": 3.1}, "isotopically_pure_conductivity_W_per_m_K": 2.9, "conductivity_in_100_nm_grains_W_per_m_K": 2.1, "conductivity_by_axis_within_one_100_nm_grain_W_per_m_K": {"a": 1.9, "b": 1.9, "c": 2.4}, "frequency_below_which_heat_is_carried_in_100_nm_grains_cm-1": {"50%": 67, "90%": 115}, "percent_of_heat_by_the_lowest_three_branches_in_100_nm_grains": 54, "lattice_thermal_diffusivity_mm2_per_s": 1.4, "isochoric_heat_capacity_MJ_per_m3_K": 1.96, "heat_carriers": {"median_free_path_nm": 27, "median_speed_km_per_s": 2.9, "median_lifetime_ps": 9.4, "percent_of_heat_capacity_that_carries_half_the_heat": 0.74}, "frequency_below_which_heat_is_carried_cm-1": {"50%": 59, "90%": 104}, "percent_of_heat_by_frequency_cm-1": {"0 to 20": 4, "20 to 40": 22, "40 to 60": 29, "60 to 80": 22, "80 to 100": 12, "100 to 120": 6, "120 to 140": 3, "over 140": 3}, "percent_of_heat_by_branch": {"1": 17, "2": 19, "3": 26, "4": 5, "5": 7, "6": 6, "7 to 96": 20}, "modes_that_carry_the_most_heat": [{"branch": 3, "at": "q = (1/5, 0, 0)", "equivalent_wavevectors": 4, "frequency_cm-1": 34, "speed_km_per_s": 5.5, "lifetime_ps": 27, "percent_of_heat": 6.3}, {"branch": 3, "at": "q = (1/5, 0, 1/9)", "equivalent_wavevectors": 8, "frequency_cm-1": 50, "speed_km_per_s": 5.2, "lifetime_ps": 14, "percent_of_heat": 5.2}, {"branch": 3, "at": "q = (1/5, 1/5, 0)", "equivalent_wavevectors": 4, "frequency_cm-1": 49, "speed_km_per_s": 5.5, "lifetime_ps": 18, "percent_of_heat": 3.6}, {"branch": 3, "at": "q = (1/5, 1/5, 1/9)", "equivalent_wavevectors": 8, "frequency_cm-1": 59, "speed_km_per_s": 4.9, "lifetime_ps": 11, "percent_of_heat": 3.2}, {"branch": 3, "at": "q = (0, 0, 1/9)", "equivalent_wavevectors": 2, "frequency_cm-1": 39, "speed_km_per_s": 5.5, "lifetime_ps": 22, "percent_of_heat": 3.0}, {"branch": 2, "at": "q = (1/5, 0, 0)", "equivalent_wavevectors": 4, "frequency_cm-1": 20, "speed_km_per_s": 3.3, "lifetime_ps": 27, "percent_of_heat": 2.2}, {"branch": 5, "at": "q = (2/5, 0, 1/9)", "equivalent_wavevectors": 8, "frequency_cm-1": 74, "speed_km_per_s": 4.3, "lifetime_ps": 10, "percent_of_heat": 2.1}, {"branch": 2, "at": "q = (1/5, 0, 1/9)", "equivalent_wavevectors": 8, "frequency_cm-1": 29, "speed_km_per_s": 3.1, "lifetime_ps": 15, "percent_of_heat": 2.0}], "heat_capacity_weighted_anharmonic_linewidth_percent_of_frequency": 1.5, "cubic_forces_at_classical_thermal_displacements_percent_of_harmonic": 19, "four_phonon_percent_of_heat_carrying_phonons_scattering": 10, "tunnelling_percent_of_conductivity": 10}, "structure": {"origin_choice": 2, "cell": {"a": 11.025, "c": 5.444}, "sites": [["Zr", "8g", 0.0338, 0.5707, 0.2403], ["Zr", "8g", 0.1121, 0.2223, 0.0275], ["Zr", "8g", 0.1417, 0.6678, 0.7178], ["Si", "8g", 0.0448, 0.2077, 0.5374]], "relaxed_in": "r²SCAN", "starting_structure": "a calculated one from the Materials Project"}, "ground_state": {"method": "r²SCAN", "program": "dft", "energy_above_hull_meV_per_atom": 24, "magnetic_order": "none"}, "notes_on_the_results": {"notes": ["Its phonons live so long that scattering by electrons, which is left out, may well dominate. So the conductivity may be several times too high, and fall too fast with temperature.", "The conductivity would be 13% higher without four-phonon scattering, and 1% lower in the relaxation-time approximation.", "Our own correction for the longest sound waves, which phono3py's mesh samples poorly, gives 13% of the conductivity.", "Tunnelling isn't calculated again for the mean values without four-phonon scattering, with one isotope of each element and in grains, but is held at 0.28 W/(m K).", "By the fitted force constants, the lowest optical mode at Γ is 71 cm⁻¹, moving the atoms mostly perpendicular to c, with 96% of its kinetic energy on Zr (60% on Zr1 and 28% on Zr3); and the lowest mode of the waves that double the cell, at X, is 44 cm⁻¹, moving the atoms mostly along c, with 92% of its kinetic energy on Zr (34% on Zr3 and 30% on Zr1).", "A separate calculation of its harmonic spectrum, by frozen waves, found no imaginary mode at its own wavevectors."]}, "run_times": {"this_property": ["Drawing of randomly displaced supercells: 2 s on 4 vCPUs (AMD EPYC).", "r²SCAN single point, 50 runs: from 40 s (96 atoms, 2×2×2 k-mesh) to 5.8 min (96 atoms, 36 k-points) on 16 vCPUs, summing to 1.8 h.", "phono3py and FourPhonon, phonon Boltzmann transport with three-phonon scattering and randomly sampled four-phonon processes, after a fit of force constants to given forces (32 atoms, 225 three-phonon q-points): 9.6 min on 16 vCPUs (Intel Xeon).", "Together these used 31 vCPU-hours."]}}